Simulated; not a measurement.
{"defect": "a dangling bond on Si, backed by three Si", "passivant": "Cl", "place": "1.0 Å into the Si from interface 2, Si(001) under Si₂N₂O", "stack": "Si₂N₂O on Si(001)", "series": ["one dangling bond's passivants (at H120, a dangling bond on Si, backed by three Si) in a stack of Si₂N₂O on Si(001), by the passivant", "Cl on the dangling bonds in a stack of Si₂N₂O on Si(001)"], "model": "The clean cell has 244 atoms and is 11.5 × 11.5 Å in the plane. It repeats 18 Å of Si and 10 Å of amorphous Si₂N₂O, with no vacuum. In the plane the Si has r²SCAN's lattice constant (a = 5.444 Å). The film is one small, fully bonded network of about 2.9 g/cm³, which stands in for the glass. The channel's atoms with one, two and three bonds to O or N number 2, 6 and 1 at interface 1, and 2, 6 and 1 at interface 2. The cell is one of 48 networks that were annealed by switching bonds under a model of springs, with eight H atoms on chosen sorts of site. The learned potential PET-MAD relaxed the lowest, and r²SCAN chose among eight for a low energy, a clean gap, a small field in the channel and a usual density. The first choice broke bonds as it aged, and this is a later one. The cell was aged until 47 anneals and pushes with PET-MAD proposed nothing that r²SCAN put 0.01 eV lower. r²SCAN then relaxed its atoms and its period. A real interface has many local structures, and this is only one.", "method": "Plane-wave PAW DFT in our DFT code, with waves that fade out about a cutoff of 510 eV and end at 561, the one k-point (¼, ¼, ¼) and 0.01 eV of Gaussian smearing. The meta-GGA r²SCAN and the screened hybrid HSE06 each relaxed all the atoms, at a fixed lattice. The learned potential PET-MAD, which knows no charge, relaxed 12 starts of the bare defect and 40 with the passivant, and proposed their forms. Rough neutral single points, and then the relaxed states' orbitals, suggested which charges could be stable with the Fermi level between about -1.6 and 2.7 eV on HSE06's scale below. No charge past ±4 was tried, nor past ±2 in a cell that differs from the clean one only by an O atom or an added H. r²SCAN relaxed the likeliest forms, and any that were built by rule, with the charge +1, 0 or −1 when bare and 0 with the passivant. In each charge that the passivated one held, it also relaxed any new form among the lowest two that another learned potential found from those forms and 32 or more distortions. For the passivated defect that search had two rounds, whose starts and forms are counted together, repeats included. The second had more and other distortions, and handed up to twice as many forms to r²SCAN. HSE06 relaxed the lowest of them, and further starts. Each charge's lowest state was then solved again with a free spin and a search for lower electronic states. A charge counts only if it stays at the defect, and its periodic images are removed by this study's own solution of Komsa and Pasquarello's model for layered dielectrics. The single points are only of the charges that HSE06 holds. So small a cell can't show a shallow level. A layer's band edges are calculated apart, in the same functional on a k-mesh, and lined up by the potential at its inner atoms. They are the bulk material's, and lack a thin layer's confinement, though a monolayer's are those of the lone sheet. A crystal's have r²SCAN's shift from spin–orbit coupling, which nothing else has, and a glass's lie in the tails of its bands. No energy has vibrations or temperature.", "known_errors": "Against 10 measured activation energies of H₂'s reaction with dangling bonds and of the H's loss, with zero-point terms, HSE06 was 0.35 eV off on average (16% of their size). That missed our marks, but beat predicting no change between like cases. The others' mean misses were: HISS 0.36 eV (17%), r²SCAN 0.39 eV (18%). At the Si and Ge of a channel, its barriers counted from H₂ in the gas were on average 0.33 eV too low (21%), and its energies to free an H atom 0.48 eV too high (18%). Some of the measured barriers count from H₂ dissolved in the oxide, which could move that first error by 0.1 eV (6%) either way. Those are all in Si, SiGe, SiC or SiO₂, and no other material's, passivant's or step's energy was checked. r²SCAN's anharmonic X–H stretches were on average 2.6% from 12 measured ones, some of them on free surfaces. That failed our check, as it did no better between like cases than predicting no change. Against 10 measured levels of dangling bonds at Si and SiC under SiO₂, HSE06 was 0.58 eV off on average (28% of the gap). That failed our check, as it did no better between like cases than predicting no change. On Si its +1/0 levels were on average 0.31 eV too low (28%), and its 0/−1 levels 0.13 eV too high (12%). On SiC those of a C adatom over a second-layer C, which may not be the measured centre, were 2.01 eV too high (62%). Against 46 measured levels of main-group defects in bulk crystals, placed in the middle of such stacks' channels, HSE06 gave a value for 43, and was 0.13 eV off on average (7% of the gap). That missed our marks, but beat predicting no change between like cases. Against 24 measured levels of transition metals placed likewise, HSE06 was 0.18 eV off on average (13% of the gap). That passed our check. Against 9 measured levels in insulators, which are less surely assigned, HSE06 gave a value for 7, and was 0.54 eV off on average (8% of the insulator's calculated gap), mostly too low. That missed our marks, but beat predicting no change between like cases. Against 36 measured valence offsets at insulators, HSE06 was 0.73 eV off on average (36% of their size), mostly too low. That missed our marks, but beat predicting no change between like cases. HSE06's isotropic hyperfine couplings were a median of 22% from 9 measured ones. That missed our marks, but beat predicting no change between like cases. A 4×4 k-mesh moved r²SCAN's formation energies of seven defects by up to 0.03 eV (about 1%) in a stack on Si that is 12 Å wide, and a Si vacancy's by 0.18 eV (about 5%) in one of 11 Å. The search for forms had one round unless the method says two, and it can miss a lower one, above all in a glass. After one round, a harder search put some charge over 0.1 eV lower in r²SCAN in 18 of 70 random defects, by 0.55 eV on average (19% of those formation energies) and up to 1.3. After two, a third round did so in 8 of 50 others, by 0.47 eV on average (23% of those formation energies) and up to 1.0. A state with fewer than two unpaired electrons had our DFT code's light search for lower electronic states, and its standard one lowered none of 180 such states. In 139 defects, VASP's r²SCAN levels on the same structures differed by 0.02 eV on average (0.8% of the first layer's HSE06 gap). In 73 cases drawn at random, a wider search from another seed found a passivated form over 0.1 eV lower in r²SCAN for 21, by up to 3.44 eV (74% of its binding energy). In 69 cases, VASP's r²SCAN binding energy on the same structures differed by 0.03 eV on average (0.5%).", "notes": ["The stack was built round an H atom at this site, so a larger passivant may have less room than one that was there as the insulator grew.", "In each charge the search preferred forms in which the passivant stays as a cap on that atom. One with other bonds can be lower.", "Bare: At a level outside the gap of Si, one of the two charges would in time give its carrier to those bands. It stays at the defect here, since this thin cell's gap is wider or its own atoms hold it.", "With the passivant: No other charge was run, as no form had an orbital at the defect that could take one in that range. This cell can't show a shallow level."], "conventions": "Edges, levels and orbitals count from each functional's own valence edge of Si, where that layer comes nearest to the bare defect. A built-in field makes that edge vary with depth, which moves any energy that changes the charge. A binding energy is what it takes to remove the passivant, and a reaction energy is negative where passivation gives energy off. An energy at an edge or at mid-gap has the Fermi level there in Si, and each defect in its lowest held charge. Atoms keep their numbers in the clean stack, added ones follow those, and z runs across the layers. Each near atom is at its periodic image nearest the defect, so a bond may cross the cell's edge. An IAO charge is an atom's charge in our DFT code's intrinsic atomic orbitals.", "band_edges_eV": {"HSE06": {"Si": {"valence": 0.0, "conduction": 1.13}, "amorphous Si₂N₂O": {"valence": -1.78, "conduction": 3.23}}, "HISS": {"Si": {"valence": 0.0, "conduction": 1.41}, "amorphous Si₂N₂O": {"valence": -2.08, "conduction": 3.8}}, "TASK": {"Si": {"valence": 0.0, "conduction": 1.0}, "amorphous Si₂N₂O": {"valence": -1.65, "conduction": 3.64}}, "r²SCAN": {"Si": {"valence": 0.0, "conduction": 0.76}, "amorphous Si₂N₂O": {"valence": -1.43, "conduction": 2.64}}, "G₀W₀ from HSE06, in the bulk crystal, on HSE06's scale, with no like correction to the defect's levels": {"known_error": "G₀W₀'s edges aren't shown to be better than the hybrids'. It has no vertex terms or vibrations, its gap of Si is 1.41 eV, or 26% over the 1.12 measured at room temperature, and a start from r²SCAN made seven crystals' gaps 6 to 15% narrower.", "Si": {"valence": -0.55, "conduction": 0.86}}}, "binding_energy_eV": {"against a free Cl atom": {"with both in charge 0": {"HSE06": 2.57, "HISS": 2.61, "r²SCAN": 2.69}, "at the valence edge": {"HSE06": 2.57, "HISS": 2.53, "r²SCAN": 2.69}, "at mid-gap": {"HSE06": 2.57, "HISS": 2.61, "r²SCAN": 2.69}, "at the conduction edge": {"HSE06": 2.37, "HISS": 2.46, "r²SCAN": 2.6}}}, "reaction_energy_at_mid-gap_eV": {"exchanging atoms with Cl₂ molecules": {"HSE06": -1.26, "HISS": -1.4, "r²SCAN": -1.39}, "from HCl, giving off 1/2 H₂": {"HSE06": -0.28, "HISS": -0.38, "r²SCAN": -0.42}}, "effect on the gap of Si": {"bare, it has a deep level in the gap; with the passivant, it is neutral across the gap": ["HSE06", "HISS", "r²SCAN"]}, "lowest_held_charges_as_the_Fermi_level_rises_through_that_gap": {"bare": {"HSE06": ["0", "−1"], "HISS": ["+1", "0", "−1"], "TASK": ["0", "−1"], "r²SCAN": ["0", "−1"]}, "passivated": {"HSE06": ["0"], "HISS": ["0"], "r²SCAN": ["0"]}}, "charge_transition_levels_eV": {"bare": {"+1/0": {"HSE06": -0.02, "HISS": 0.08, "TASK": -0.29, "r²SCAN": -0.28}, "0/−1": {"HSE06": 0.93, "HISS": 1.26, "TASK": 0.8, "r²SCAN": 0.67}}, "passivated": "No deep level was found."}, "agreement_of_the_functionals": {"spread_of_the_binding_energy_at_mid-gap": "0.12 eV, or 5% of HSE06's binding energy", "all_give_the_reaction_with_the_elements_one_sign": true, "all_give_one_effect_on_the_gap": true}, "bare_at_mid-gap_in_HSE06": [{"charge": "0", "net_spin_moment_mu_B": 1, "atoms": [{"atom": "Si8", "bonds_angstrom": {"Si16": 2.355, "Si17": 2.363, "Si2": 2.436}, "bond_angles_degrees": [107.9, 110.2, 112.4], "iao_charge": -0.03, "iao_charge_in_the_clean_stack": 0.11}], "largest_move_of_a_host_atom_angstrom": {"within 5 Å": 0.08, "beyond": 0.05}, "hirshfeld_spins": {"Si8": 0.55}, "hyperfine_couplings_MHz": [{"atom": "Si8", "isotope": "Si-29", "isotropic": -271.8, "principal_values": [-410.7, -203.6, -201.2]}, {"atom": "Si19", "isotope": "Si-29", "isotropic": -35.5, "principal_values": [-40.5, -33.5, -32.4]}, {"atom": "Si20", "isotope": "Si-29", "isotropic": -30.1, "principal_values": [-33.5, -29.1, -27.8]}, {"atom": "Si2", "isotope": "Si-29", "isotropic": -13.2, "principal_values": [-22.9, -9.0, -7.7]}], "localised_orbitals": [{"eV": -0.29, "spin": "up", "filling": 1.0, "share_on_the_near_atoms": 0.41, "largest_shares": {"Si8": 0.21}}, {"eV": 1.2, "spin": "down", "filling": 0.0, "share_on_the_near_atoms": 0.63, "largest_shares": {"Si8": 0.32, "Si2": 0.05}}], "included_correction_for_periodic_images_eV": 0.0}], "passivated_in_HSE06": [{"charge": "0", "net_spin_moment_mu_B": 0, "atoms": [{"atom": "Cl245", "bonds_angstrom": {"Si8": 2.058}, "iao_charge": -0.23}, {"atom": "Si8", "bonds_angstrom": {"Cl245": 2.058, "Si16": 2.361, "Si17": 2.364, "Si2": 2.427}, "bond_angles_degrees": [85.4, 110.6, 113.5, 114.4, 114.5, 116.4], "iao_charge": 0.28, "iao_charge_in_the_clean_stack": 0.11}], "new_bonds_angstrom": {"Si8–Cl245": 2.06}, "largest_move_of_a_host_atom_angstrom": {"within 5 Å": 0.3, "beyond": 0.08}, "included_correction_for_periodic_images_eV": 0.0, "near_atoms_angstrom": {"Cl245": [-0.02, 0.02, -1.03], "Si8": [0.02, -0.02, 1.03], "Si2": [2.43, -0.05, 0.79], "Si17": [-0.97, -1.96, 1.95], "Si16": [-0.84, 1.92, 2.06], "N144": [2.99, -0.37, -0.84], "O244": [-1.9, -1.47, -2.1], "O242": [-0.2, 2.57, -2.04], "O240": [-3.3, -0.28, -0.17], "Si208": [-2.96, -0.29, -1.74], "O226": [-2.52, 1.18, -2.23], "Si192": [2.49, -1.03, -2.38], "N152": [1.71, -2.53, -2.43], "Si181": [-1.39, 2.06, -3.02], "N160": [1.86, 0.18, -3.44], "Si20": [0.9, -2.03, 3.43], "Si19": [1.05, 1.98, 3.42], "Si205": [-1.44, -2.11, -3.5], "Si201": [0.51, 0.07, -4.52]}}], "run_times": ["r²SCAN relaxation in our DFT code, 10 runs (243 to 244 atoms): 43 to 359 s each on 16 vCPUs (AMD EPYC, Intel Xeon).", "search of the defect's forms with the learned potential PET-MAD, 3 runs (243 to 244 atoms): 267 to 380 s each on 16 vCPUs (AMD EPYC).", "r²SCAN single point with a search for lower states in our DFT code, 4 runs (243 to 244 atoms): 87 to 348 s each on 16 vCPUs (AMD EPYC, Intel Xeon).", "r²SCAN rough single points on the proposed forms in our DFT code, 2 runs (243 to 244 atoms): 64 to 69 s each on 16 vCPUs (AMD EPYC, Intel Xeon).", "HSE06 relaxation in our DFT code (244 atoms): 251 s on 16 vCPUs (AMD EPYC).", "HSE06 single point with a search for lower states in our DFT code, 2 runs (243 to 244 atoms): 364 to 626 s each on 32 vCPUs (AMD EPYC).", "HSE06 relaxation in our DFT code, 3 runs (243 atoms): 19 to 23 s each on one H200.", "HSE06 single point with a search for lower states in our DFT code, 2 runs (243 atoms): 28 to 32 s each on one H200.", "HISS single point with a search for lower states in our DFT code, 3 runs (243 atoms): 45 to 62 s each on one H200.", "HISS single point with a search for lower states in our DFT code (244 atoms): 365 s on 32 vCPUs (AMD EPYC).", "TASK single point with a search for lower states in our DFT code, 4 runs (243 to 244 atoms): 93 to 336 s each on 16 vCPUs (AMD EPYC, Intel Xeon).", "r²SCAN relaxation in our DFT code, 3 runs (244 atoms): 11 to 13 s each on one H100.", "relaxations with a learned potential, and not DFT, 2 runs (244 atoms): 3 to 14 s each on one shared H100.", "r²SCAN single point with a search for lower states in our DFT code (244 atoms): 13 s on one H100.", "HSE06 relaxation in our DFT code (244 atoms): 16 s on one H100.", "HSE06 single point with a search for lower states in our DFT code (244 atoms): 36 s on one H100.", "HISS single point with a search for lower states in our DFT code (244 atoms): 45 s on one H100."]}